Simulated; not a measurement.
{"material": "amorphous Ti₀.₆Nb₀.₄O₂.₂ on GaN", "family": "amorphous insulators on GaN and silicon carbide", "design": {"channel": "GaN", "host": "Ti", "guest": "Nb", "share": 0.4, "nitrogen": 0}, "what": "one periodic stack of amorphous Ti₀.₆Nb₀.₄O₂.₂ and GaN(0001), with two interfaces", "formula": "Ga120Nb14Ti21H18N120O86", "method": "Quenched from the melt with the learned potential PET-MAD, and partly relaxed in r²SCAN with the channel's inner planes held. The barriers use this stack's line-up, HSE06 edges for the channel, and dielectric-dependent PBE0 edges for the vibrating glass. The channel is two mirrored halves, whose backs are capped with hydrogen and face each other across a gap.", "check_against_measurements": {"summary": "Barriers for holes were compared with 18 photoemission values from three groups, mostly of simple oxides on GaN. A change of insulator within one group's values was 0.63 eV off, against 1.03 eV for predicting no change, but among the metal oxides alone it was hardly better than predicting no change. Barriers for electrons failed the same check (1.6 eV off, no better than no change), and oxynitrides, the interface's own dipole and the other properties are unchecked.", "properties": {"barrier for holes": {"bar": "missed, with an error in a change of 0.63 eV, where 0.5 was allowed and predicting no change gives 1.03", "least_change_taken_as_resolved": "0.65 eV"}}, "failed": {"barrier for electrons": "an error in a change of 1.63 eV, against a bar of 0.50 and 1.60 for predicting no change"}}, "known_limit": "Against 12 measured cases on GaN and SiC, ten of this method's conduction edges were within about 0.8 eV, as often high as low. MgO's was about 3 eV too low, and that of an oxide of Al and Ti 1.5 eV too high. So a change in the barrier for electrons between insulators was no better than predicting none.", "caveats": ["By our own rule, a cell is partly crystallised if its cations' strongest Bragg peak is over half a perfect crystal's. Glassy ones have 0.15 to 0.4 of it, and some lie between.", "The hybrid's gaps of these glasses can miss those of real films by about 2 eV either way. Silica's is 9.9 eV against a measured 8.9 (Afanas'ev and Stesmans, 2000), and MgO's barriers on GaN are 2.3 eV for holes and 0.1 for electrons, against a measured 1.2 and 2.8 (Supardan and colleagues, 2019)."], "against_photoemission": "This very pair wasn't compared. In the check's TiO₂ on GaN, the insulator's conduction edge over the channel's valence edge is 0.53 eV above one group's measured value, and the barrier for holes is 0.34 eV above one group's measured value. This design may miss by another amount.", "quench_ps": 13.8, "partly_crystallised": false, "strongest_bragg_peak_of_the_cations": 0.376, "barriers_ev": {"electrons": 0.789, "holes": 1.063}, "r2scan_gap_at_one_k_point_ev": 2.367, "largest_force_left_ev_angstrom": 0.113, "structure_from_learned_potential": {"lattice_angstrom": [[9.567, 5.524, 0.0], [-9.567, 5.524, 0.0], [0.0, 0.0, 50.564]], "sites_fractional": [["Ga", 0.9952, 0.4996, 0.5546], ["Ga", 0.1621, 0.8331, 0.5522], ["Ga", 0.9919, 0.0028, 0.5545], ["Ga", 0.1604, 0.3329, 0.5549], ["Ga", 0.326, 0.6634, 0.5555], ["Ga", 0.3225, 0.1636, 0.5554], ["Ga", 0.4921, 0.5004, 0.5554], ["Ga", 0.6623, 0.8364, 0.5537], ["Ga", 0.4971, 0.0038, 0.5554], ["Ga", 0.6587, 0.331, 0.5574], ["Ga", 0.8259, 0.6654, 0.5552], ["Ga", 0.8284, 0.1685, 0.5537], ["N", 0.1619, 0.6644, 0.5412], ["N", 0.3293, 0.0014, 0.5421], ["N", 0.1597, 0.167, 0.5414], ["N", 0.3286, 0.4993, 0.5422], ["N", 0.4915, 0.8329, 0.5431], ["N", 0.4931, 0.3324, 0.5438], ["N", 0.6593, 0.6663, 0.5424], ["N", 0.8276, 0.0022, 0.5408], ["N", 0.6626, 0.1708, 0.5419], ["N", 0.8263, 0.4978, 0.5432], ["N", 0.9922, 0.8335, 0.5429], ["N", 0.9964, 0.3346, 0.5418], ["Ga", 0.1663, 0.6655, 0.5032], ["Ga", 0.3335, 0.0009, 0.5036], ["Ga", 0.1659, 0.1669, 0.5035], ["Ga", 0.3328, 0.4998, 0.5037], ["Ga", 0.4984, 0.8333, 0.504], ["Ga", 0.4994, 0.3331, 0.5044], ["Ga", 0.6655, 0.6664, 0.5037], ["Ga", 0.833, 0.0007, 0.503], ["Ga", 0.6663, 0.1677, 0.5037], ["Ga", 0.832, 0.4989, 0.5042], ["Ga", 0.9983, 0.8334, 0.5037], ["Ga", 0.9998, 0.3334, 0.5035], ["N", 0.0, 0.5, 0.4909], ["N", 0.1667, 0.8333, 0.4909], ["N", 0.0, 0.0, 0.4909], ["N", 0.1667, 0.3333, 0.4909], ["N", 0.3333, 0.6667, 0.4909], ["N", 0.3333, 0.1667, 0.4909], ["N", 0.5, 0.5, 0.4909], ["N", 0.6667, 0.8333, 0.4909], ["N", 0.5, 0.0, 0.4909], ["N", 0.6667, 0.3333, 0.4909], ["N", 0.8333, 0.6667, 0.4909], ["N", 0.8333, 0.1667, 0.4909], ["Ga", 0.0, 0.5, 0.4522], ["Ga", 0.1667, 0.8333, 0.4522], ["Ga", 0.0, 0.0, 0.4522], ["Ga", 0.1667, 0.3333, 0.4522], ["Ga", 0.3333, 0.6667, 0.4522], ["Ga", 0.3333, 0.1667, 0.4522], ["Ga", 0.5, 0.5, 0.4522], ["Ga", 0.6667, 0.8333, 0.4522], ["Ga", 0.5, 0.0, 0.4522], ["Ga", 0.6667, 0.3333, 0.4522], ["Ga", 0.8333, 0.6667, 0.4522], ["Ga", 0.8333, 0.1667, 0.4522], ["N", 0.1667, 0.6667, 0.4395], ["N", 0.3333, 1.0, 0.4395], ["N", 0.1667, 0.1667, 0.4395], ["N", 0.3333, 0.5, 0.4395], ["N", 0.5, 0.8333, 0.4395], ["N", 0.5, 0.3333, 0.4395], ["N", 0.6667, 0.6667, 0.4395], ["N", 0.8333, 1.0, 0.4395], ["N", 0.6667, 0.1667, 0.4395], ["N", 0.8333, 0.5, 0.4395], ["N", 0.0, 0.8333, 0.4395], ["N", 1.0, 0.3333, 0.4395], ["Ga", 0.1667, 0.6667, 0.4008], ["Ga", 0.3333, 1.0, 0.4008], ["Ga", 0.1667, 0.1667, 0.4008], ["Ga", 0.3333, 0.5, 0.4008], ["Ga", 0.5, 0.8333, 0.4008], ["Ga", 0.5, 0.3333, 0.4008], ["Ga", 0.6667, 0.6667, 0.4008], ["Ga", 0.8333, 1.0, 0.4008], ["Ga", 0.6667, 0.1667, 0.4008], ["Ga", 0.8333, 0.5, 0.4008], ["Ga", 0.0, 0.8333, 0.4008], ["Ga", 1.0, 0.3333, 0.4008], ["N", 0.0, 0.5, 0.3881], ["N", 0.1667, 0.8333, 0.3881], ["N", 0.0, 0.0, 0.3881], ["N", 0.1667, 0.3333, 0.3881], ["N", 0.3333, 0.6667, 0.3881], ["N", 0.3333, 0.1667, 0.3881], ["N", 0.5, 0.5, 0.3881], ["N", 0.6667, 0.8333, 0.3881], ["N", 0.5, 0.0, 0.3881], ["N", 0.6667, 0.3333, 0.3881], ["N", 0.8333, 0.6667, 0.3881], ["N", 0.8333, 0.1667, 0.3881], ["Ga", 0.0, 0.5, 0.3494], ["Ga", 0.1667, 0.8333, 0.3494], ["Ga", 0.0, 0.0, 0.3494], ["Ga", 0.1667, 0.3333, 0.3494], ["Ga", 0.3333, 0.6667, 0.3494], ["Ga", 0.3333, 0.1667, 0.3494], ["Ga", 0.5, 0.5, 0.3494], ["Ga", 0.6667, 0.8333, 0.3494], ["Ga", 0.5, 0.0, 0.3494], ["Ga", 0.6667, 0.3333, 0.3494], ["Ga", 0.8333, 0.6667, 0.3494], ["Ga", 0.8333, 0.1667, 0.3494], ["N", 0.1667, 0.6667, 0.3368], ["N", 0.3333, 1.0, 0.3368], ["N", 0.1667, 0.1667, 0.3368], ["N", 0.3333, 0.5, 0.3368], ["N", 0.5, 0.8333, 0.3368], ["N", 0.5, 0.3333, 0.3368], ["N", 0.6667, 0.6667, 0.3368], ["N", 0.8333, 1.0, 0.3368], ["N", 0.6667, 0.1667, 0.3368], ["N", 0.8333, 0.5, 0.3368], ["N", 0.0, 0.8333, 0.3368], ["N", 1.0, 0.3333, 0.3368], ["H", 0.3333, 1.0, 0.3166], ["H", 0.1667, 0.1667, 0.3166], ["H", 0.3333, 0.5, 0.3166], ["H", 0.5, 0.8333, 0.3166], ["H", 0.6667, 0.6667, 0.3166], ["H", 0.6667, 0.1667, 0.3166], ["H", 0.8333, 0.5, 0.3166], ["H", 0.0, 0.8333, 0.3166], ["H", 1.0, 0.3333, 0.3166], ["Ga", 0.0017, 0.5018, 0.001], ["Ga", 0.1679, 0.8356, 0.0031], ["Ga", 0.0016, 0.0045, 0.9998], ["Ga", 0.1683, 0.3361, 0.0002], ["Ga", 0.3352, 0.6711, 0.0014], ["Ga", 0.3323, 0.1673, 0.9991], ["Ga", 0.5037, 0.5031, 1.0], ["Ga", 0.6693, 0.8364, 0.9996], ["Ga", 0.5024, 0.0018, 0.0011], ["Ga", 0.6656, 0.3327, 0.0003], ["Ga", 0.8347, 0.6681, 0.0014], ["Ga", 0.8304, 0.1647, 0.9989], ["N", 0.1673, 0.6678, 0.0143], ["N", 0.3363, 0.0036, 0.0133], ["N", 0.1683, 0.1709, 0.0128], ["N", 0.3373, 0.5036, 0.0124], ["N", 0.5028, 0.8351, 0.0133], ["N", 0.4989, 0.3337, 0.0122], ["N", 0.6689, 0.6705, 0.0127], ["N", 0.835, 0.0022, 0.0126], ["N", 0.6671, 0.1689, 0.0128], ["N", 0.8332, 0.4992, 0.013], ["N", 0.9997, 0.8361, 0.0131], ["N", 0.9976, 0.3315, 0.012], ["Ga", 0.1668, 0.6665, 0.0522], ["Ga", 0.3345, 0.0014, 0.0516], ["Ga", 0.1671, 0.1672, 0.0512], ["Ga", 0.3341, 0.5003, 0.0512], ["Ga", 0.5007, 0.8336, 0.0516], ["Ga", 0.4996, 0.333, 0.051], ["Ga", 0.6667, 0.6675, 0.0513], ["Ga", 0.8337, 0.0005, 0.051], ["Ga", 0.6672, 0.1672, 0.0513], ["Ga", 0.8333, 0.4996, 0.0515], ["Ga", 0.9995, 0.834, 0.0517], ["Ga", 0.9993, 0.3324, 0.051], ["N", 0.0, 0.5, 0.064], ["N", 0.1667, 0.8333, 0.064], ["N", 0.0, 0.0, 0.064], ["N", 0.1667, 0.3333, 0.064], ["N", 0.3333, 0.6667, 0.064], ["N", 0.3333, 0.1667, 0.064], ["N", 0.5, 0.5, 0.064], ["N", 0.6667, 0.8333, 0.064], ["N", 0.5, 0.0, 0.064], ["N", 0.6667, 0.3333, 0.064], ["N", 0.8333, 0.6667, 0.064], ["N", 0.8333, 0.1667, 0.064], ["Ga", 0.0, 0.5, 0.1027], ["Ga", 0.1667, 0.8333, 0.1027], ["Ga", 0.0, 0.0, 0.1027], ["Ga", 0.1667, 0.3333, 0.1027], ["Ga", 0.3333, 0.6667, 0.1027], ["Ga", 0.3333, 0.1667, 0.1027], ["Ga", 0.5, 0.5, 0.1027], ["Ga", 0.6667, 0.8333, 0.1027], ["Ga", 0.5, 0.0, 0.1027], ["Ga", 0.6667, 0.3333, 0.1027], ["Ga", 0.8333, 0.6667, 0.1027], ["Ga", 0.8333, 0.1667, 0.1027], ["N", 0.1667, 0.6667, 0.1154], ["N", 0.3333, 1.0, 0.1154], ["N", 0.1667, 0.1667, 0.1154], ["N", 0.3333, 0.5, 0.1154], ["N", 0.5, 0.8333, 0.1154], ["N", 0.5, 0.3333, 0.1154], ["N", 0.6667, 0.6667, 0.1154], ["N", 0.8333, 1.0, 0.1154], ["N", 0.6667, 0.1667, 0.1154], ["N", 0.8333, 0.5, 0.1154], ["N", 0.0, 0.8333, 0.1154], ["N", 1.0, 0.3333, 0.1154], ["Ga", 0.1667, 0.6667, 0.1541], ["Ga", 0.3333, 1.0, 0.1541], ["Ga", 0.1667, 0.1667, 0.1541], ["Ga", 0.3333, 0.5, 0.1541], ["Ga", 0.5, 0.8333, 0.1541], ["Ga", 0.5, 0.3333, 0.1541], ["Ga", 0.6667, 0.6667, 0.1541], ["Ga", 0.8333, 1.0, 0.1541], ["Ga", 0.6667, 0.1667, 0.1541], ["Ga", 0.8333, 0.5, 0.1541], ["Ga", 0.0, 0.8333, 0.1541], ["Ga", 1.0, 0.3333, 0.1541], ["N", 0.0, 0.5, 0.1668], ["N", 0.1667, 0.8333, 0.1668], ["N", 0.0, 0.0, 0.1668], ["N", 0.1667, 0.3333, 0.1668], ["N", 0.3333, 0.6667, 0.1668], ["N", 0.3333, 0.1667, 0.1668], ["N", 0.5, 0.5, 0.1668], ["N", 0.6667, 0.8333, 0.1668], ["N", 0.5, 0.0, 0.1668], ["N", 0.6667, 0.3333, 0.1668], ["N", 0.8333, 0.6667, 0.1668], ["N", 0.8333, 0.1667, 0.1668], ["Ga", 0.0, 0.5, 0.2055], ["Ga", 0.1667, 0.8333, 0.2055], ["Ga", 0.0, 0.0, 0.2055], ["Ga", 0.1667, 0.3333, 0.2055], ["Ga", 0.3333, 0.6667, 0.2055], ["Ga", 0.3333, 0.1667, 0.2055], ["Ga", 0.5, 0.5, 0.2055], ["Ga", 0.6667, 0.8333, 0.2055], ["Ga", 0.5, 0.0, 0.2055], ["Ga", 0.6667, 0.3333, 0.2055], ["Ga", 0.8333, 0.6667, 0.2055], ["Ga", 0.8333, 0.1667, 0.2055], ["N", 0.1667, 0.6667, 0.2181], ["N", 0.3333, 1.0, 0.2181], ["N", 0.1667, 0.1667, 0.2181], ["N", 0.3333, 0.5, 0.2181], ["N", 0.5, 0.8333, 0.2181], ["N", 0.5, 0.3333, 0.2181], ["N", 0.6667, 0.6667, 0.2181], ["N", 0.8333, 1.0, 0.2181], ["N", 0.6667, 0.1667, 0.2181], ["N", 0.8333, 0.5, 0.2181], ["N", 0.0, 0.8333, 0.2181], ["N", 1.0, 0.3333, 0.2181], ["H", 0.3333, 1.0, 0.2383], ["H", 0.1667, 0.1667, 0.2383], ["H", 0.3333, 0.5, 0.2383], ["H", 0.5, 0.8333, 0.2383], ["H", 0.6667, 0.6667, 0.2383], ["H", 0.6667, 0.1667, 0.2383], ["H", 0.8333, 0.5, 0.2383], ["H", 0.0, 0.8333, 0.2383], ["H", 1.0, 0.3333, 0.2383], ["Nb", 0.4521, 0.7166, 0.8991], ["Ti", 0.7358, 0.7238, 0.6625], ["O", 0.5817, 0.4181, 0.7611], ["O", 0.4788, 0.0937, 0.6425], ["O", 0.2988, 0.6256, 0.592], ["O", 0.0179, 0.6047, 0.8764], ["O", 0.0307, 0.5297, 0.9649], ["O", 0.1582, 0.7977, 0.5876], ["O", 0.316, 0.1045, 0.8713], ["O", 0.4335, 0.8316, 0.8278], ["O", 0.6591, 0.3416, 0.963], ["Ti", 0.3286, 0.8492, 0.9469], ["O", 0.8655, 0.5736, 0.8343], ["Ti", 0.5298, 0.0209, 0.8386], ["O", 0.7906, 0.8611, 0.6386], ["O", 0.9254, 0.9615, 0.889], ["Ti", 0.7487, 0.8295, 0.8813], ["O", 0.8265, 0.1843, 0.5901], ["O", 0.3787, 0.5677, 0.6461], ["O", 0.5494, 0.518, 0.9642], ["O", 0.7561, 0.0939, 0.9096], ["O", 0.7839, 0.1344, 0.9634], ["Nb", 0.3842, 0.9141, 0.6599], ["O", 0.2743, 0.3147, 0.6323], ["O", 0.8638, 0.5345, 0.9236], ["Ti", 0.0007, 0.7309, 0.8518], ["O", 0.8393, 0.6469, 0.9647], ["Nb", 0.6771, 0.4927, 0.9449], ["O", 0.0977, 0.0017, 0.6375], ["O", 0.1765, 0.3805, 0.9646], ["O", 0.5399, 0.6593, 0.8747], ["O", 0.05, 0.4135, 0.9152], ["Ti", 0.7958, 0.1328, 0.8731], ["O", 0.5436, 0.1422, 0.7635], ["O", 0.0965, 0.2822, 0.802], ["Ti", 0.6909, 0.1285, 0.7495], ["O", 0.7055, 0.9443, 0.8624], ["O", 0.5989, 0.4635, 0.9102], ["Nb", 0.5423, 0.2895, 0.7836], ["O", 0.41, 0.3086, 0.8074], ["O", 0.4831, 0.5017, 0.594], ["O", 0.4992, 0.9826, 0.9643], ["O", 0.0049, 0.5, 0.5916], ["O", 0.851, 0.0874, 0.6927], ["O", 0.1497, 0.7454, 0.8335], ["O", 0.8098, 0.3271, 0.8765], ["Nb", 0.6664, 0.9868, 0.941], ["O", 0.0926, 0.3987, 0.6889], ["O", 0.0213, 0.0246, 0.9639], ["O", 0.6371, 0.3387, 0.5954], ["O", 0.1719, 0.6944, 0.9273], ["Ti", 0.098, 0.3296, 0.8362], ["O", 0.6739, 0.0322, 0.6307], ["Nb", 0.0987, 0.0356, 0.8701], ["O", 0.2732, 0.7048, 0.6767], ["Ti", 0.0113, 0.6923, 0.9424], ["Ti", 0.3184, 0.9501, 0.888], ["O", 0.0514, 0.7068, 0.6371], ["O", 0.9757, 0.2059, 0.8636], ["O", 0.7846, 0.6356, 0.5909], ["Ti", 0.9575, 0.2576, 0.7089], ["O", 0.7117, 0.348, 0.8025], ["O", 0.4935, 0.0202, 0.8732], ["O", 0.8064, 0.3119, 0.6314], ["Ti", 0.675, 0.9404, 0.6983], ["O", 0.4699, 0.8739, 0.9216], ["O", 0.6113, 0.3723, 0.8536], ["O", 0.2331, 0.5105, 0.8415], ["O", 0.1602, 0.3336, 0.5916], ["O", 0.674, 0.8559, 0.9634], ["O", 0.9644, 0.3869, 0.8302], ["O", 0.9754, 0.0289, 0.5902], ["O", 0.0186, 0.8376, 0.9283], ["O", 0.188, 0.197, 0.8455], ["O", 0.6614, 0.5578, 0.6431], ["O", 0.33, 0.8081, 0.629], ["Ti", 0.3194, 0.4839, 0.6145], ["O", 0.6851, 0.873, 0.5889], ["Nb", 0.3959, 0.2561, 0.8432], ["O", 0.6541, 0.7713, 0.6886], ["O", 0.4163, 0.4054, 0.864], ["Nb", 0.7973, 0.381, 0.8359], ["Nb", 0.1567, 0.673, 0.6111], ["O", 0.3426, 0.5683, 0.9199], ["Ti", 0.6179, 0.1565, 0.6172], ["O", 0.6402, 0.9661, 0.7324], ["Nb", 0.9928, 0.1671, 0.7728], ["Ti", 0.2216, 0.5376, 0.6663], ["Ti", 0.2769, 0.6956, 0.8426], ["Nb", 0.1698, 0.5111, 0.9431], ["O", 0.0043, 0.9017, 0.8435], ["O", 0.9952, 0.0143, 0.7747], ["O", 0.2333, 0.9254, 0.6742], ["Ti", 0.9355, 0.4654, 0.8978], ["O", 0.8129, 0.2628, 0.7267], ["O", 0.9055, 0.7692, 0.6758], ["O", 0.0475, 0.2393, 0.7375], ["O", 0.3234, 0.7543, 0.8783], ["O", 0.535, 0.9504, 0.6819], ["O", 0.4542, 0.1197, 0.8261], ["O", 0.6529, 0.8179, 0.9128], ["Nb", 0.1579, 0.0344, 0.9405], ["Ti", 0.6008, 0.5084, 0.8752], ["O", 0.1616, 0.1209, 0.9098], ["O", 0.975, 0.177, 0.6289], ["Ti", 0.6462, 0.5035, 0.6088], ["O", 0.5184, 0.053, 0.5901], ["O", 0.1283, 0.8707, 0.8801], ["Ti", 0.9503, 0.3276, 0.6152], ["O", 0.2679, 0.1427, 0.5904], ["O", 0.7749, 0.6767, 0.872], ["O", 0.1263, 0.4904, 0.6332], ["O", 0.3089, 0.982, 0.9231], ["O", 0.7149, 0.1589, 0.8395], ["Nb", 0.8024, 0.997, 0.6143], ["O", 0.3086, 0.1526, 0.9632], ["Ti", 0.0656, 0.8512, 0.6567], ["O", 0.3207, 0.6897, 0.9651], ["O", 0.8044, 0.1308, 0.7757], ["O", 0.1733, 0.845, 0.9664], ["Nb", 0.1464, 0.1553, 0.6141]]}, "structure_after_r2scan": {"lattice_angstrom": [[9.567, 5.524, 0.0], [-9.567, 5.524, 0.0], [0.0, 0.0, 50.564]], "sites_fractional": [["Ga", 0.9994, 0.498, 0.5549], ["Ga", 0.1658, 0.8307, 0.5527], ["Ga", 0.9959, 0.0011, 0.5543], ["Ga", 0.1641, 0.3309, 0.555], ["Ga", 0.3301, 0.6612, 0.5553], ["Ga", 0.3265, 0.1626, 0.5549], ["Ga", 0.4963, 0.4988, 0.5555], ["Ga", 0.6659, 0.8347, 0.5537], ["Ga", 0.5012, 0.0028, 0.5554], ["Ga", 0.6632, 0.3301, 0.5571], ["Ga", 0.829, 0.6637, 0.555], ["Ga", 0.8321, 0.1668, 0.5538], ["N", 0.1655, 0.6625, 0.5413], ["N", 0.3327, 0.9995, 0.5423], ["N", 0.163, 0.1654, 0.5414], ["N", 0.3322, 0.4971, 0.5422], ["N", 0.4955, 0.8319, 0.5431], ["N", 0.4972, 0.3313, 0.5436], ["N", 0.6626, 0.6649, 0.5423], ["N", 0.8311, 0.0008, 0.5408], ["N", 0.6665, 0.1696, 0.5419], ["N", 0.8307, 0.4967, 0.5432], ["N", 0.9965, 0.8318, 0.543], ["N", 0.9999, 0.3332, 0.5419], ["Ga", 0.1666, 0.6653, 0.5033], ["Ga", 0.334, 0.0005, 0.5036], ["Ga", 0.1662, 0.1669, 0.5034], ["Ga", 0.3332, 0.4995, 0.5037], ["Ga", 0.4989, 0.8332, 0.504], ["Ga", 0.5, 0.3331, 0.5043], ["Ga", 0.6659, 0.6662, 0.5037], ["Ga", 0.8334, 0.0006, 0.503], ["Ga", 0.6669, 0.1677, 0.5037], ["Ga", 0.8328, 0.4989, 0.5042], ["Ga", 0.9991, 0.8332, 0.5038], ["Ga", 0.0004, 0.3335, 0.5036], ["N", 0.0, 0.5, 0.4909], ["N", 0.1667, 0.8333, 0.4909], ["N", 0.0, 0.0, 0.4909], ["N", 0.1667, 0.3333, 0.4909], ["N", 0.3333, 0.6667, 0.4909], ["N", 0.3333, 0.1667, 0.4909], ["N", 0.5, 0.5, 0.4909], ["N", 0.6667, 0.8333, 0.4909], ["N", 0.5, 0.0, 0.4909], ["N", 0.6667, 0.3333, 0.4909], ["N", 0.8333, 0.6667, 0.4909], ["N", 0.8333, 0.1667, 0.4909], ["Ga", 0.0, 0.5, 0.4522], ["Ga", 0.1667, 0.8333, 0.4522], ["Ga", 0.0, 0.0, 0.4522], ["Ga", 0.1667, 0.3333, 0.4522], ["Ga", 0.3333, 0.6667, 0.4522], ["Ga", 0.3333, 0.1667, 0.4522], ["Ga", 0.5, 0.5, 0.4522], ["Ga", 0.6667, 0.8333, 0.4522], ["Ga", 0.5, 0.0, 0.4522], ["Ga", 0.6667, 0.3333, 0.4522], ["Ga", 0.8333, 0.6667, 0.4522], ["Ga", 0.8333, 0.1667, 0.4522], ["N", 0.1667, 0.6667, 0.4395], ["N", 0.3333, 1.0, 0.4395], ["N", 0.1667, 0.1667, 0.4395], ["N", 0.3333, 0.5, 0.4395], ["N", 0.5, 0.8333, 0.4395], ["N", 0.5, 0.3333, 0.4395], ["N", 0.6667, 0.6667, 0.4395], ["N", 0.8333, 1.0, 0.4395], ["N", 0.6667, 0.1667, 0.4395], ["N", 0.8333, 0.5, 0.4395], ["N", 0.0, 0.8333, 0.4395], ["N", 1.0, 0.3333, 0.4395], ["Ga", 0.1667, 0.6667, 0.4008], ["Ga", 0.3333, 1.0, 0.4008], ["Ga", 0.1667, 0.1667, 0.4008], ["Ga", 0.3333, 0.5, 0.4008], ["Ga", 0.5, 0.8333, 0.4008], ["Ga", 0.5, 0.3333, 0.4008], ["Ga", 0.6667, 0.6667, 0.4008], ["Ga", 0.8333, 1.0, 0.4008], ["Ga", 0.6667, 0.1667, 0.4008], ["Ga", 0.8333, 0.5, 0.4008], ["Ga", 0.0, 0.8333, 0.4008], ["Ga", 1.0, 0.3333, 0.4008], ["N", 0.0, 0.5, 0.3881], ["N", 0.1667, 0.8333, 0.3881], ["N", 0.0, 0.0, 0.3881], ["N", 0.1667, 0.3333, 0.3881], ["N", 0.3333, 0.6667, 0.3881], ["N", 0.3333, 0.1667, 0.3881], ["N", 0.5, 0.5, 0.3881], ["N", 0.6667, 0.8333, 0.3881], ["N", 0.5, 0.0, 0.3881], ["N", 0.6667, 0.3333, 0.3881], ["N", 0.8333, 0.6667, 0.3881], ["N", 0.8333, 0.1667, 0.3881], ["Ga", 0.0, 0.5, 0.3494], ["Ga", 0.1667, 0.8333, 0.3494], ["Ga", 0.0, 0.0, 0.3494], ["Ga", 0.1667, 0.3333, 0.3494], ["Ga", 0.3333, 0.6667, 0.3494], ["Ga", 0.3333, 0.1667, 0.3494], ["Ga", 0.5, 0.5, 0.3494], ["Ga", 0.6667, 0.8333, 0.3494], ["Ga", 0.5, 0.0, 0.3494], ["Ga", 0.6667, 0.3333, 0.3494], ["Ga", 0.8333, 0.6667, 0.3494], ["Ga", 0.8333, 0.1667, 0.3494], ["N", 0.1667, 0.6667, 0.3368], ["N", 0.3333, 1.0, 0.3368], ["N", 0.1667, 0.1667, 0.3368], ["N", 0.3333, 0.5, 0.3368], ["N", 0.5, 0.8333, 0.3368], ["N", 0.5, 0.3333, 0.3368], ["N", 0.6667, 0.6667, 0.3368], ["N", 0.8333, 1.0, 0.3368], ["N", 0.6667, 0.1667, 0.3368], ["N", 0.8333, 0.5, 0.3368], ["N", 0.0, 0.8333, 0.3368], ["N", 1.0, 0.3333, 0.3368], ["H", 0.3333, 1.0, 0.3166], ["H", 0.1667, 0.1667, 0.3166], ["H", 0.3333, 0.5, 0.3166], ["H", 0.5, 0.8333, 0.3166], ["H", 0.6667, 0.6667, 0.3166], ["H", 0.6667, 0.1667, 0.3166], ["H", 0.8333, 0.5, 0.3166], ["H", 0.0, 0.8333, 0.3166], ["H", 1.0, 0.3333, 0.3166], ["Ga", 0.0032, 0.5016, 0.0006], ["Ga", 0.1695, 0.8349, 0.0024], ["Ga", 0.0034, 0.0034, 0.9991], ["Ga", 0.1691, 0.3353, 0.0005], ["Ga", 0.3364, 0.67, 0.0014], ["Ga", 0.3335, 0.1664, 0.9988], ["Ga", 0.5054, 0.5024, 0.9995], ["Ga", 0.6706, 0.8359, 0.9996], ["Ga", 0.5035, 0.0006, 0.0007], ["Ga", 0.667, 0.3323, 0.0002], ["Ga", 0.8361, 0.6672, 0.0005], ["Ga", 0.8314, 0.164, 0.9987], ["N", 0.1685, 0.6676, 0.0141], ["N", 0.3378, 0.0027, 0.013], ["N", 0.1693, 0.1696, 0.0126], ["N", 0.3389, 0.5028, 0.0123], ["N", 0.5044, 0.8347, 0.0133], ["N", 0.5001, 0.333, 0.0121], ["N", 0.6707, 0.6697, 0.0124], ["N", 0.8372, 0.0019, 0.0123], ["N", 0.6681, 0.1679, 0.0126], ["N", 0.8346, 0.499, 0.0128], ["N", 0.0012, 0.8351, 0.0126], ["N", 0.9984, 0.3311, 0.012], ["Ga", 0.1668, 0.6666, 0.052], ["Ga", 0.3346, 0.0012, 0.0514], ["Ga", 0.1671, 0.1669, 0.051], ["Ga", 0.3345, 0.5004, 0.0512], ["Ga", 0.5009, 0.8337, 0.0515], ["Ga", 0.4996, 0.333, 0.0509], ["Ga", 0.6671, 0.6674, 0.0511], ["Ga", 0.8341, 0.0004, 0.0509], ["Ga", 0.6671, 0.167, 0.0512], ["Ga", 0.8335, 0.4997, 0.0513], ["Ga", 0.9996, 0.8338, 0.0513], ["Ga", 0.9992, 0.3325, 0.0509], ["N", 0.0, 0.5, 0.064], ["N", 0.1667, 0.8333, 0.064], ["N", 0.0, 0.0, 0.064], ["N", 0.1667, 0.3333, 0.064], ["N", 0.3333, 0.6667, 0.064], ["N", 0.3333, 0.1667, 0.064], ["N", 0.5, 0.5, 0.064], ["N", 0.6667, 0.8333, 0.064], ["N", 0.5, 0.0, 0.064], ["N", 0.6667, 0.3333, 0.064], ["N", 0.8333, 0.6667, 0.064], ["N", 0.8333, 0.1667, 0.064], ["Ga", 0.0, 0.5, 0.1027], ["Ga", 0.1667, 0.8333, 0.1027], ["Ga", 0.0, 0.0, 0.1027], ["Ga", 0.1667, 0.3333, 0.1027], ["Ga", 0.3333, 0.6667, 0.1027], ["Ga", 0.3333, 0.1667, 0.1027], ["Ga", 0.5, 0.5, 0.1027], ["Ga", 0.6667, 0.8333, 0.1027], ["Ga", 0.5, 0.0, 0.1027], ["Ga", 0.6667, 0.3333, 0.1027], ["Ga", 0.8333, 0.6667, 0.1027], ["Ga", 0.8333, 0.1667, 0.1027], ["N", 0.1667, 0.6667, 0.1154], ["N", 0.3333, 1.0, 0.1154], ["N", 0.1667, 0.1667, 0.1154], ["N", 0.3333, 0.5, 0.1154], ["N", 0.5, 0.8333, 0.1154], ["N", 0.5, 0.3333, 0.1154], ["N", 0.6667, 0.6667, 0.1154], ["N", 0.8333, 1.0, 0.1154], ["N", 0.6667, 0.1667, 0.1154], ["N", 0.8333, 0.5, 0.1154], ["N", 0.0, 0.8333, 0.1154], ["N", 1.0, 0.3333, 0.1154], ["Ga", 0.1667, 0.6667, 0.1541], ["Ga", 0.3333, 1.0, 0.1541], ["Ga", 0.1667, 0.1667, 0.1541], ["Ga", 0.3333, 0.5, 0.1541], ["Ga", 0.5, 0.8333, 0.1541], ["Ga", 0.5, 0.3333, 0.1541], ["Ga", 0.6667, 0.6667, 0.1541], ["Ga", 0.8333, 1.0, 0.1541], ["Ga", 0.6667, 0.1667, 0.1541], ["Ga", 0.8333, 0.5, 0.1541], ["Ga", 0.0, 0.8333, 0.1541], ["Ga", 1.0, 0.3333, 0.1541], ["N", 0.0, 0.5, 0.1668], ["N", 0.1667, 0.8333, 0.1668], ["N", 0.0, 0.0, 0.1668], ["N", 0.1667, 0.3333, 0.1668], ["N", 0.3333, 0.6667, 0.1668], ["N", 0.3333, 0.1667, 0.1668], ["N", 0.5, 0.5, 0.1668], ["N", 0.6667, 0.8333, 0.1668], ["N", 0.5, 0.0, 0.1668], ["N", 0.6667, 0.3333, 0.1668], ["N", 0.8333, 0.6667, 0.1668], ["N", 0.8333, 0.1667, 0.1668], ["Ga", 0.0, 0.5, 0.2055], ["Ga", 0.1667, 0.8333, 0.2055], ["Ga", 0.0, 0.0, 0.2055], ["Ga", 0.1667, 0.3333, 0.2055], ["Ga", 0.3333, 0.6667, 0.2055], ["Ga", 0.3333, 0.1667, 0.2055], ["Ga", 0.5, 0.5, 0.2055], ["Ga", 0.6667, 0.8333, 0.2055], ["Ga", 0.5, 0.0, 0.2055], ["Ga", 0.6667, 0.3333, 0.2055], ["Ga", 0.8333, 0.6667, 0.2055], ["Ga", 0.8333, 0.1667, 0.2055], ["N", 0.1667, 0.6667, 0.2181], ["N", 0.3333, 1.0, 0.2181], ["N", 0.1667, 0.1667, 0.2181], ["N", 0.3333, 0.5, 0.2181], ["N", 0.5, 0.8333, 0.2181], ["N", 0.5, 0.3333, 0.2181], ["N", 0.6667, 0.6667, 0.2181], ["N", 0.8333, 1.0, 0.2181], ["N", 0.6667, 0.1667, 0.2181], ["N", 0.8333, 0.5, 0.2181], ["N", 0.0, 0.8333, 0.2181], ["N", 1.0, 0.3333, 0.2181], ["H", 0.3333, 1.0, 0.2383], ["H", 0.1667, 0.1667, 0.2383], ["H", 0.3333, 0.5, 0.2383], ["H", 0.5, 0.8333, 0.2383], ["H", 0.6667, 0.6667, 0.2383], ["H", 0.6667, 0.1667, 0.2383], ["H", 0.8333, 0.5, 0.2383], ["H", 0.0, 0.8333, 0.2383], ["H", 1.0, 0.3333, 0.2383], ["Nb", 0.4597, 0.7047, 0.8996], ["Ti", 0.7568, 0.7153, 0.6625], ["O", 0.5692, 0.366, 0.7589], ["O", 0.4964, 0.0904, 0.6426], ["O", 0.3093, 0.6217, 0.5917], ["O", 0.0292, 0.587, 0.8757], ["O", 0.0334, 0.5275, 0.9646], ["O", 0.1685, 0.7925, 0.588], ["O", 0.3356, 0.0925, 0.8714], ["O", 0.4534, 0.8153, 0.8272], ["O", 0.6642, 0.3386, 0.9629], ["Ti", 0.3323, 0.8429, 0.9463], ["O", 0.8763, 0.5641, 0.8338], ["Ti", 0.5459, 0.0057, 0.8374], ["O", 0.8047, 0.8523, 0.6384], ["O", 0.9355, 0.9473, 0.8863], ["Ti", 0.7549, 0.8175, 0.8812], ["O", 0.8351, 0.1788, 0.5902], ["O", 0.3913, 0.56, 0.646], ["O", 0.5516, 0.5131, 0.9638], ["O", 0.7604, 0.0828, 0.9095], ["O", 0.788, 0.1307, 0.9631], ["Nb", 0.4055, 0.9115, 0.6592], ["O", 0.2832, 0.3087, 0.632], ["O", 0.8664, 0.5289, 0.9226], ["Ti", 0.0256, 0.7152, 0.8497], ["O", 0.8425, 0.6438, 0.9639], ["Nb", 0.6788, 0.4873, 0.9446], ["O", 0.1141, 0.9944, 0.6371], ["O", 0.1763, 0.3742, 0.9649], ["O", 0.539, 0.6453, 0.8745], ["O", 0.0479, 0.4029, 0.916], ["Ti", 0.8011, 0.1213, 0.8729], ["O", 0.5642, 0.1094, 0.7658], ["O", 0.1065, 0.2603, 0.8024], ["Ti", 0.7095, 0.0998, 0.7504], ["O", 0.7136, 0.9325, 0.862], ["O", 0.599, 0.4503, 0.91], ["Nb", 0.5472, 0.254, 0.784], ["O", 0.4158, 0.282, 0.8068], ["O", 0.4901, 0.4958, 0.5938], ["O", 0.5023, 0.9775, 0.964], ["O", 0.017, 0.4961, 0.5917], ["O", 0.8701, 0.0709, 0.6921], ["O", 0.1688, 0.7243, 0.831], ["O", 0.8124, 0.3144, 0.8758], ["Nb", 0.6697, 0.9824, 0.9412], ["O", 0.1047, 0.3833, 0.6897], ["O", 0.0248, 0.0143, 0.9631], ["O", 0.6484, 0.336, 0.5949], ["O", 0.1766, 0.6884, 0.9268], ["Ti", 0.1045, 0.3142, 0.836], ["O", 0.6865, 0.0259, 0.6307], ["Nb", 0.114, 0.0138, 0.8701], ["O", 0.2841, 0.6918, 0.6763], ["Ti", 0.0133, 0.6842, 0.9415], ["Ti", 0.3404, 0.9394, 0.8884], ["O", 0.0659, 0.7, 0.6377], ["O", 0.9811, 0.2006, 0.8635], ["O", 0.7901, 0.6324, 0.5907], ["Ti", 0.9747, 0.2375, 0.7098], ["O", 0.7217, 0.337, 0.8021], ["O", 0.5139, 0.0087, 0.8724], ["O", 0.8214, 0.3075, 0.6313], ["Ti", 0.693, 0.9261, 0.6979], ["O", 0.4722, 0.8674, 0.9205], ["O", 0.6176, 0.3582, 0.8532], ["O", 0.2462, 0.4927, 0.8407], ["O", 0.1647, 0.3278, 0.5916], ["O", 0.6749, 0.8499, 0.9632], ["O", 0.9742, 0.3759, 0.8288], ["O", 0.9838, 0.0226, 0.5902], ["O", 0.0255, 0.8308, 0.9267], ["O", 0.1942, 0.1735, 0.8463], ["O", 0.6773, 0.5501, 0.643], ["O", 0.348, 0.8046, 0.6285], ["Ti", 0.327, 0.4787, 0.6146], ["O", 0.6932, 0.8652, 0.589], ["Nb", 0.406, 0.2396, 0.8429], ["O", 0.6697, 0.7563, 0.6883], ["O", 0.4211, 0.3923, 0.8619], ["Nb", 0.8086, 0.3708, 0.8354], ["Nb", 0.1706, 0.669, 0.6113], ["O", 0.3442, 0.5582, 0.9208], ["Ti", 0.6352, 0.1524, 0.6169], ["O", 0.654, 0.9392, 0.7321], ["Nb", 0.0123, 0.141, 0.7729], ["Ti", 0.234, 0.5257, 0.6669], ["Ti", 0.2973, 0.6796, 0.8417], ["Nb", 0.1732, 0.505, 0.9431], ["O", 0.0238, 0.8812, 0.8427], ["O", 0.0243, 0.9935, 0.7757], ["O", 0.2561, 0.9212, 0.6745], ["Ti", 0.9355, 0.4526, 0.8976], ["O", 0.8293, 0.2391, 0.728], ["O", 0.9276, 0.7677, 0.6761], ["O", 0.0646, 0.2102, 0.7373], ["O", 0.3352, 0.7415, 0.8774], ["O", 0.554, 0.9388, 0.681], ["O", 0.466, 0.1005, 0.8251], ["O", 0.6577, 0.8072, 0.9128], ["Nb", 0.1643, 0.0244, 0.9403], ["Ti", 0.6033, 0.4937, 0.8747], ["O", 0.1687, 0.1052, 0.9087], ["O", 0.9853, 0.1685, 0.6288], ["Ti", 0.654, 0.4982, 0.6086], ["O", 0.5303, 0.0477, 0.5903], ["O", 0.1524, 0.8546, 0.879], ["Ti", 0.9649, 0.3221, 0.6149], ["O", 0.2767, 0.1399, 0.59], ["O", 0.7714, 0.6607, 0.8719], ["O", 0.1416, 0.4832, 0.633], ["O", 0.3169, 0.9761, 0.923], ["O", 0.729, 0.1472, 0.8382], ["Nb", 0.8126, 0.9868, 0.6143], ["O", 0.3125, 0.1478, 0.963], ["Ti", 0.0874, 0.8473, 0.6573], ["O", 0.3232, 0.6843, 0.9651], ["O", 0.8214, 0.0931, 0.7759], ["O", 0.1773, 0.843, 0.9656], ["Nb", 0.1556, 0.148, 0.6143]]}, "definitions": "The barrier for holes is the channel's valence edge less the insulator's, and that for electrons is the insulator's conduction edge less the channel's. By our own rule, the glass's valence edge passes over one filled level for every 20 anions, which in oxides usually puts it 0.2 to 0.7 eV under the highest, and with nitrogen can put it further. Its conduction edge passes over up to as many empty levels that are spread over fewer than ten atoms.", "run_times": ["r²SCAN and HSE06 on the channel's crystal (4 atoms): 11 s on 16 vCPUs (Intel Xeon).", "melt, quench and vibrations of the glass with PET-MAD, 6 runs (96 atoms): 1,550 to 1,651 s each on 4 vCPUs (AMD EPYC).", "r²SCAN relaxation of the glass in the DFT code, 6 runs (96 atoms): 234 to 542 s each on 16 vCPUs (AMD EPYC).", "levels of the glass in the DFT code, once with HSE06 and twice with dielectric-dependent PBE0, 6 runs (96 atoms): 279 to 1,022 s each on 16 vCPUs (AMD EPYC, Intel Xeon).", "melt and quench of the insulator on the channel with PET-MAD, 10 runs (289 atoms): 921 to 1,795 s each on 16 vCPUs (AMD EPYC).", "r²SCAN relaxation of the stack in the DFT code, 10 runs (379 atoms): 476 to 1,915 s each on 16 vCPUs (AMD EPYC, Intel Xeon)."]}